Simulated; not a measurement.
{"defect": "Cl in place of O", "place": "2.0 Å from the electrode's outer plane at interface 1", "stack": "amorphous HfO₂ between TaN(001) electrodes", "series": ["Cl in place of O, in a stack of amorphous HfO₂ between TaN(001) electrodes, by its depth", "Impurities in place of O at interface 1, in a stack of amorphous HfO₂ between TaN(001) electrodes, by the element", "Cl in place of O at the interface, for amorphous HfO₂ between electrodes, by the electrode"], "model": "The clean cell has 301 atoms and an area of 126 Å², with sides of 11.2 and 11.2 Å. It repeats the electrode and the oxide with no vacuum, so it's a shorted capacitor with two interfaces, whose outer planes of metal are 18.6 Å apart. The electrode is 5 atomic planes of stoichiometric rock-salt TaN(001). It has r²SCAN's lattice. The oxide has its exact formula, with no further oxygen for the electrode. So thin a glass lies partly in layers along the electrodes. The learned potential PET-MAD melted the oxide and cooled it over 19 ps to its bulk's density, with springs that kept the electrode whole and the layers from mixing. r²SCAN took the lowest of 3 such stacks, moved oxygen between its faces and its middle to let out a frozen charge, tried 28 local disturbances on it (none of the last round lowered it by over 0.06 eV), and relaxed its atoms and period. It is one model, and a real interface has many structures. A barrier comes from a straight line through the oxide's inner potentials, extended towards the metal, though in a glass they can bend. ", "method": "Plane-wave PAW DFT, with waves that fade out about a cutoff of 510 eV and end at 561, a shifted 2×2×1 k-mesh and 0.2 eV of Gaussian smearing, extrapolated to none. The meta-GGA r²SCAN relaxed all the atoms. The screened hybrid HSE06, the meta-GGA LAK and the GGA PBEsol are single points on its structures. Each functional's last run had a search for lower electronic states, and a free spin unless a note says otherwise. A hybrid gives the oxide the widest gap of these, and is the least suited to the metal. The learned potential PET-MAD relaxed 14 starts at this site. r²SCAN relaxed 2 of the resulting forms. Before r²SCAN's lowest form was chosen, another learned potential relaxed 64 distortions of the best so far, and r²SCAN relaxed 1 of the new forms that it gave. The lattice is the clean stack's. Every formation energy includes r²SCAN's step to a 4×4×1 mesh, which is +0.00 eV. The oxide's band edges are its bulk's in the same functional, lined up by the potential at its inner atoms. A glass's lie in the tails of its bands. The cell is neutral, so any charge on the defect comes from the electrodes, whose Fermi level sets it. Every value is for this cell's 8.0 × 10¹³ defects per cm², with no correction to a lone defect. Inside the oxide that density favours smaller charges, lowers a positive defect's levels and raises a negative one's. No value has vibrations or temperature.", "known_errors": "Against 10 measured barriers for electrons, in stacks with stoichiometric interfaces, HSE06 was 1.34 eV off on average (42% of their size), mostly too low. That failed our check, as it did no better between like cases than predicting no change. Against 8 measured barriers for electrons, in stacks with oxidised interfaces, HSE06 was 0.80 eV off on average (25% of their size), mostly too low. That failed our check, as it did no better between like cases than predicting no change. A defect's shift of the barrier had the measured sign in 9 of 9 cases in HSE06, as a median over sites, though 7 of those medians were under 0.1 eV. No formation energy or size of a shift was checked. Where this model's barriers differ from a real gate's, a defect inside the oxide can take another charge there, and its energy differs by about its charge times that. In r²SCAN, doubling the cell's area (at one k-point) lowered the formation energies of charged defects inside the oxide by 0.07 to 0.21 eV in HfO₂ (four cases, averaging 3.5% of their mean size) and by 0.4 to 0.5 eV in SiO₂ (three, 23%). It moved two in amorphous Al₂O₃ by −0.1 and +0.7 eV, the second of which had rebuilt the small cell's glass, and two at an interface by up to 0.06 eV. A harder search, from other random starts, agreed within 0.02 eV in 22 of 23 sampled cases, and lowered one O vacancy in a glass by 1.4 eV (23%). Both used only PET-MAD. Further starts from another learned potential lowered 5 of 50 cases by over 0.1 eV, by a median of 0.4 eV (19%) and up to 4.8, and the method says whether this case had those. No search annealed, so a lower form can still be missed, above all in a glass.", "conventions": "A formation energy exchanges atoms with Cl₂ molecules and O₂ molecules. Edges and peaks count from the Fermi level, and the near atoms' places from the defect, with z rising through the oxide from interface 1 to 2. The barrier runs from the Fermi level to the oxide's conduction edge. The bands' shift fades towards a far electrode because the two are shorted. The barrier's shift follows that of the bands back to the nearer interface, and a positive one raises the electrode's effective work function. A peak is one in the density of Kohn–Sham states on the oxide's atoms near the defect, between −5 and +2.8 eV, and isn't a charge transition level. An orbital of both spins that lay wholly on those atoms would count as two states.", "the_site_in_the_clean_stack_in_r²SCAN": [{"atom": "O193", "bonds_angstrom": ["Hf 2.20", "Hf 2.22", "Hf 2.22", "Ta 2.26"], "bader_charge": -1.39}], "formation_energy_eV": {"HSE06": 4.31, "LAK": 4.84, "r²SCAN": 4.39, "PBEsol": 3.97}, "shift_of_that_barrier_eV": {"HSE06": -0.27, "LAK": -0.24, "r²SCAN": -0.22, "PBEsol": -0.18}, "agreement_of_the_functionals": {"formation_energy": "the same sign in all, with a spread of 0.87 eV, or 20% of its mean size", "shift_of_the_barrier": "the same sign in all, with a spread of 0.09 eV, or 40% of its mean size"}, "relaxed_structure": {"r²SCAN": {"bonds_angstrom": {"Cl302": {"Ta125": 2.46, "Hf164": 2.53, "Hf167": 2.58, "Hf183": 2.67}}, "broken_bonds_angstrom": {"Hf164–O187": 3.08}, "largest_move_of_a_host_atom_angstrom": {"within 5 Å": 0.52, "beyond": 0.2}, "near_atoms_angstrom": {"Cl302": [0.0, 0.0, 0.0], "Ta125": [-0.18, -0.13, -2.45], "Hf164": [0.47, 2.3], "Hf167": [-2.54, -0.37, 0.32], "Hf183": [0.09, -2.48, 0.98], "O182": [1.84, -2.03, -0.13], "O270": [-1.71, 0.91, 2.03], "O271": [0.07, -1.14, 2.56], "O187": [1.58, 2.53, -0.1], "N113": [1.93, 0.45, -2.25], "N122": [-2.4, -0.42, -1.93], "O220": [-1.78, -2.59, -0.07], "N114": [-0.74, 2.1, -2.27], "N121": [0.07, -2.33, -2.21], "O147": [-0.1, 2.81, 1.77], "O261": [-2.85, 1.8, -0.12], "O202": [2.42, 0.93, 2.26]}}}, "other_minima_without_the_electronic_search": {"r²SCAN": [{"eV_higher": 0.79, "bonded_to": "two Hf"}]}, "electrons": {"HSE06": {"oxide_edges_nearest_the_defect_in_the_clean_stack_eV": {"valence": -4.27}, "those_edges_as_the_layer_of_defects_shifts_them_eV": {"valence": -4.45, "conduction": 1.1}, "peaks_that_it_adds_in_that_gap": "none found", "bader_electrons_gained_by_the_electrode": 0.36, "bader_charges": {"Ta125": 1.75, "Hf164": 2.73, "Hf167": 2.15, "Hf183": 2.71}, "their_changes_from_the_clean_stack": {"Ta125": -0.28, "Hf164": -0.06, "Hf167": -0.12, "Hf183": -0.01}, "spin_on_the_near_atoms_muB": 0.0, "shift_of_the_oxide's_bands_eV_by_distance_from_that_interface": {"5 Å": -0.19, "7 Å": -0.19, "10 Å": -0.16, "12 Å": -0.13, "15 Å": -0.08}}, "LAK": {"oxide_edges_nearest_the_defect_in_the_clean_stack_eV": {"valence": -3.64}, "those_edges_as_the_layer_of_defects_shifts_them_eV": {"valence": -3.8, "conduction": 0.78}, "peaks_that_it_adds_in_that_gap": "none found", "bader_electrons_gained_by_the_electrode": 0.35, "bader_charges": {"Cl302": -0.75, "Ta125": 1.82, "Hf164": 2.74, "Hf167": 2.14, "Hf183": 2.71}, "their_changes_from_the_clean_stack": {"Ta125": -0.27, "Hf164": -0.05, "Hf167": -0.12, "Hf183": -0.01}, "spin_on_the_near_atoms_muB": 0.0, "shift_of_the_oxide's_bands_eV_by_distance_from_that_interface": {"5 Å": -0.17, "7 Å": -0.18, "10 Å": -0.15, "12 Å": -0.11, "15 Å": -0.07}}, "r²SCAN": {"oxide_edges_nearest_the_defect_in_the_clean_stack_eV": {"valence": -3.52}, "those_edges_as_the_layer_of_defects_shifts_them_eV": {"valence": -3.67, "conduction": 0.78}, "peaks_that_it_adds_in_that_gap": "none found", "bader_electrons_gained_by_the_electrode": 0.33, "bader_charges": {"Ta125": 1.74, "Hf164": 2.69, "Hf167": 2.12, "Hf183": 2.66}, "their_changes_from_the_clean_stack": {"Ta125": -0.26, "Hf164": -0.05, "Hf167": -0.11, "Hf183": -0.01}, "spin_on_the_near_atoms_muB": 0.0, "shift_of_the_oxide's_bands_eV_by_distance_from_that_interface": {"5 Å": -0.16, "7 Å": -0.16, "10 Å": -0.14, "12 Å": -0.11, "15 Å": -0.07}}, "PBEsol": {"oxide_edges_nearest_the_defect_in_the_clean_stack_eV": {"valence": -3.16}, "those_edges_as_the_layer_of_defects_shifts_them_eV": {"valence": -3.27, "conduction": 0.63}, "peaks_that_it_adds_in_that_gap": "none found", "bader_electrons_gained_by_the_electrode": 0.31, "bader_charges": {"Cl302": -0.69, "Ta125": 1.65, "Hf164": 2.57, "Hf167": 2.05, "Hf183": 2.54}, "their_changes_from_the_clean_stack": {"Ta125": -0.24, "Hf164": -0.06, "Hf167": -0.11, "Hf183": -0.01}, "spin_on_the_near_atoms_muB": 0.0, "shift_of_the_oxide's_bands_eV_by_distance_from_that_interface": {"5 Å": -0.12, "7 Å": -0.13, "10 Å": -0.12, "12 Å": -0.09, "15 Å": -0.05}}}, "run_times": ["search of the defect's forms with the learned potential PET-MAD (301 atoms): 208 s on 16 vCPUs (AMD EPYC).", "relaxation with r²SCAN, 4 runs (301 atoms): 140 to 1,023 s each on 32 vCPUs (AMD EPYC, AMD EPYC 9755).", "single point with r²SCAN, 3 runs (301 atoms): 437 to 5,546 s each on 32 vCPUs (AMD EPYC, Intel Xeon).", "relaxations with a learned potential, and not DFT (301 atoms): 15 s on one shared H100.", "single point with r²SCAN (301 atoms): 26 s on one H100.", "single point with HSE06 (301 atoms): 314 s on one H200.", "single point with HSE06 (301 atoms): 423 s on one H100.", "single point with LAK (301 atoms): 1,322 s on 32 vCPUs (AMD EPYC).", "single point with LAK (301 atoms): 104 s on one H100.", "single point with PBEsol (301 atoms): 747 s on 32 vCPUs (AMD EPYC).", "single point with PBEsol (301 atoms): 62 s on one H100."]}